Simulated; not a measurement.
{"formula": "Ca2Zn3In", "space_group": "Cm", "property": "electric field gradients and quadrupole couplings", "method": {"name": "r²SCAN", "program": "dft", "known_error": "In our tests on 74 crystals, 83 quadrupole couplings of various elements lay typically 10% from the measured ones, and within 25% four times in five, though small ones can be far off."}, "notes": ["The gradients are for atoms at rest. Vzz is the tensor's principal value of largest size. A coupling is the size of eQVzz/h, for the isotope's tabulated quadrupole moment Q (Stone, IAEA, INDC(NDS)-0833, 2021). A site's number counts its element's sites in the structure's order.", "Spin–orbit coupling is left out, which can move the gradients at and beside In. In our tests it moved some heavy elements' by next to nothing, and Bi's in Bi₂Se₃ by over half."], "caution": "Some of these results are doubtful; see the notes after them.", "structure": {"cell": {"a": 10.709, "b": 4.577, "c": 7.409, "beta": 132.61}, "sites": [["Ca", "2a", 0, 0, 0], ["Ca", "2a", 0.091, 0, 0.5953], ["Zn", "2a", 0.3699, 0, 0.1823], ["Zn", "2a", 0.3948, 0, 0.5985], ["Zn", "2a", 0.7101, 0, 0.0149], ["In", "2a", 0.7088, 0, 0.4044]], "relaxed_in": "r²SCAN", "starting_structure": "a guess, made by putting other elements into another crystal's structure, and relaxing or resizing it with learned potentials"}, "values": {"sites": {"Ca1": {"Vzz_1e21_V_per_m2": 0.79, "asymmetry": 0.41, "isotope": "43Ca", "quadrupole_coupling_size_MHz": 0.775, "highest_NQR_line_MHz": 0.163}, "Ca2": {"Vzz_1e21_V_per_m2": 0.97, "asymmetry": 0.58, "isotope": "43Ca", "quadrupole_coupling_size_MHz": 0.96, "highest_NQR_line_MHz": 0.199}, "Zn1": {"Vzz_1e21_V_per_m2": 4.34, "asymmetry": 0.14, "isotope": "67Zn", "quadrupole_coupling_size_MHz": 12.8, "highest_NQR_line_MHz": 3.83}, "Zn2": {"Vzz_1e21_V_per_m2": 5.23, "asymmetry": 0.11, "isotope": "67Zn", "quadrupole_coupling_size_MHz": 15.4, "highest_NQR_line_MHz": 4.62}, "Zn3": {"Vzz_1e21_V_per_m2": 2.7, "asymmetry": 0.21, "isotope": "67Zn", "quadrupole_coupling_size_MHz": 7.96, "highest_NQR_line_MHz": 2.37}, "In": {"Vzz_1e21_V_per_m2": 7.3, "asymmetry": 0.19, "Vzz_axis": "at 81° to its shortest bond (to Zn)", "isotope": "115In", "quadrupole_coupling_size_MHz": 136, "highest_NQR_line_MHz": 22.6}}}, "ground_state": {"method": "r²SCAN", "program": "dft", "energy_above_hull_meV_per_atom": 7, "magnetic_order": "none"}, "notes_on_the_results": {"notes": ["By Löwdin's projections, In's p orbital along the axis of Vzz holds 1.09 electrons, and the two across it 1.11 each on average. These counts move charge from anions to cations, so they compare only between sites with like neighbours, and to about 0.03 electron. In our tests an imbalance of under 0.2 electron followed the gradient poorly.", "At Ca1, Ca2, Zn1, Zn2 and Zn3, a coarser mesh of k-points may change the gradient by up to a quarter, or by 0.04 × 10²¹ V/m² where it is small."]}, "run_times": {"this_property": ["r²SCAN single point with electric field gradients, 2 runs (6 atoms): 21 s (1,440 k-points) and 42 s (3,072 k-points) on 16 vCPUs (AMD EPYC).", "r²SCAN single point (6 atoms, 756 k-points): 47 s on 4 vCPUs (AMD EPYC).", "Together these used 20 vCPU-minutes."]}}